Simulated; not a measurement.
{"formula": "MnPd12In3", "space_group": "P4/mmm", "property": "Bader charges", "method": {"name": "r²SCAN, with Bader's analysis of the density", "program": "our DFT code", "known_error": "In our tests on over 100 crystals, our DFT code's and VASP's mean charges of an element differed by 0.01 e in the median, and by about 0.3 e at most, in perchlorates, where our DFT code's match a calculation with all the electrons."}, "notes": ["A Bader charge is not an oxidation state: in a salt it's usually smaller, and in an alloy it also counts how the atoms share the space.", "Our own script averages the atoms' charges, and gives any maximum of the density on a bond between two like atoms of a non-metal or metalloid to those atoms.", "Electrons between the atoms, as in an electride, count as an atom's unless the density has a maximum there.", "The remaining notes are on the crystal's structure and ground state.", "r²SCAN can give a metal moments that are too large, or that the real one lacks, and can choose the wrong order."], "caution": "The crystal's structure or ground state is in some doubt; see the notes after the results.", "values": {"mean_charges_e": {"Mn": 0.97, "Pd": -0.29, "In": 0.85}, "mean_basin_volumes_Å3": {"Mn": 10.9, "Pd": 16.4, "In": 14.5}}, "structure": {"cell": {"a": 3.989, "c": 15.773}, "sites": [["Mn", "1a", 0, 0, 0], ["Pd", "1c", 0.5, 0.5, 0], ["Pd", "1d", 0.5, 0.5, 0.5], ["Pd", "2h", 0.5, 0.5, 0.2451], ["Pd", "4i", 0, 0.5, 0.1194], ["Pd", "4i", 0, 0.5, 0.3727], ["In", "1b", 0, 0, 0.5], ["In", "2g", 0, 0, 0.2469]], "relaxed_in": "r²SCAN", "starting_structure": "a calculated one from the Alexandria database"}, "ground_state": {"method": "r²SCAN", "program": "our DFT code", "energy_above_hull_meV_per_atom": 24, "magnetic_order": "antiferromagnetic", "kind_of_order_is_decided_in_this_method": false}, "notes_on_the_results": {"notes": ["The remaining notes are on the crystal's structure and ground state.", "The magnetic order is undecided, since the lowest states are too close to rank with confidence."]}, "run_times": {"this_property": ["Our DFT code, r²SCAN single point with Bader charges (32 atoms, 576 k-points, spin-polarised): 4.0 min on 16 vCPUs (AMD EPYC)."]}}